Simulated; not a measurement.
{"formula": "Zr3TiCu2", "space_group": "P4mm", "property": "orbital make-up of the electronic states", "method": {"name": "r²SCAN, with Löwdin's projections of the states", "program": "our DFT code", "known_error": "In our tests on 61 crystals, our DFT code and VASP agreed within 0.05 eV on a centre and 1 point on a share nine times in ten, but another choice of orbitals often changes a share by 10 to 60% of itself, and typically moves a centre by 0.1 eV, or by 0.3 for an early metal's d and 0.7 for a metal's p."}, "notes": ["Our DFT code projects the states on free atoms' orbitals, made orthogonal by Löwdin's method, and our own script averages over energy, so counts and shares are approximate.", "A shell's centre is the mean energy of the middle 80% of its filled states, over all its element's atoms, and its marks are the means around their 10% and 90% points. Its count includes its share of the bonds, so a formally empty shell has one too.", "Energies are from the Fermi level, and states are counted down to −12 eV, or −17 for Zr 4d and Ti 3d. A shell may have gaps between its marks, so its centre is a mean and needn't be a level. Weight in a distant band can pull a mark far out, and the centre too.", "Densities of states are of both spins, and are converged to about 5%, except beside narrow peaks and in dips. Those at the Fermi level are averaged over about 0.1 eV, so beside a steep edge they take in its tail.", "The rest of the states lies in shells that aren't named, such as most elements' outer s, or in no orbital, as between the atoms. Most metals' empty p shells aren't projected on, so their neighbours' counts and shares take in part of that weight."], "structure": {"cell": {"a": 3.149, "c": 11.044}, "sites": [["Zr", "1a", 0, 0, 0], ["Zr", "1a", 0, 0, 0.3218], ["Zr", "1b", 0.5, 0.5, 0.5228], ["Ti", "1b", 0.5, 0.5, 0.8218], ["Cu", "1a", 0, 0, 0.6946], ["Cu", "1b", 0.5, 0.5, 0.1614]], "relaxed_in": "r²SCAN", "starting_structure": "a calculated one from the Materials Project"}, "values": {"filled_shells": {"Zr 4d": {"electrons_per_atom": 3.2, "centre_eV": -1.7, "lower_mark_eV": -4.0, "upper_mark_eV": -0.5}, "Ti 3d": {"electrons_per_atom": 2.9, "centre_eV": -1.5, "lower_mark_eV": -3.8, "upper_mark_eV": -0.5}, "Cu 3d": {"electrons_per_atom": 9.7, "centre_eV": -3.53, "lower_mark_eV": -4.0, "upper_mark_eV": -2.6}}, "states_at_the_fermi_level_per_eV_per_atom": 0.54, "mean_states_per_eV_per_atom_in_ranges_from_the_fermi_level": {"−1.5 to 0 eV": 1.02, "−0.3 to 0 eV": 0.43, "0 to 0.3 eV": 0.83, "0 to 1.5 eV": 1.13}, "shares_at_the_fermi_level_percent": {"Zr 4d": 49, "Ti 3d": 20, "Cu 3d": 5, "the rest": 27}, "states_at_the_fermi_level_per_eV_per_atom_of_its_element": {"Zr 4d": 0.53, "Ti 3d": 0.65, "Cu 3d": 0.074}}, "ground_state": {"method": "r²SCAN", "program": "our DFT code", "energy_above_hull_meV_per_atom": 15, "magnetic_order": "none"}, "notes_on_the_results": {"notes": ["Within 1.5 eV of the Fermi level the density of states, per eV and atom and averaged over about 0.1 eV, is highest (1.61) at −0.70 eV. It stays above half of that from −1.53 to −0.53 eV, which reaches beyond those 1.5 eV. Within 1.5 eV of the Fermi level it is lowest (0.42) at −0.20 eV."]}, "run_times": {"this_property": ["Our DFT code, r²SCAN single point with density of states (6 atoms, 484 k-points, 2,646-point k-mesh for the density of states): 1.7 min on 4 vCPUs (Intel Xeon)."]}}